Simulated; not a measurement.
{"formula": "Ca2CrF6", "space_group": "P4_2/mnm", "property": "magnetic ground state among collinear orders", "method": {"name": "r²SCAN+U (U = 1 eV on Cr)", "program": "dft", "known_error": "On oxides and halides with a U in our tests, it told rightly whether a magnet has a net moment or is an antiferromagnet in 158 of 184, missed measured ordered moments by 0.3 μB on average, and gave an order to 10 of 11 that really have none. Its competing phases and elements may have used any of our builds. Put on one zero, their energies agreed within 0.13 meV per atom in nine of ten, but about one magnetic run in fifty ended in another state."}, "notes": ["The moments are spins alone, and a site's is that within a sphere whose radius is about 0.4 of its atom's shortest bond.", "In our tests on five chlorides and bromides, the gap in r²SCAN with a U was up to 1.5 eV too narrow. We have tested no fluoride, whose gap may be several eV too narrow."], "caution": "Some of these results are doubtful; see the notes after them.", "values": {"magnetic_order": "ferromagnetic", "kind_of_order_is_decided_in_this_method": false, "net_moment_μB_per_formula_unit": 4.0, "magnetisation_T": 0.35, "site_moments_μB": {"Cr": 3.17}, "list_of_orders": [{"order": "parallel spins", "energy_meV_per_magnetic_atom": 0}, {"order": "spins opposed in none of the Cr–Cr pairs at 4.99 Å and half at 6.37 Å", "energy_meV_per_magnetic_atom": 0.1}, {"order": "spins opposed in half of the Cr–Cr pairs at 4.99 Å and half at 6.37 Å", "energy_meV_per_magnetic_atom": 0.2}, {"order": "spins opposed in none of the Cr–Cr pairs at 4.99 Å and all at 6.37 Å", "energy_meV_per_magnetic_atom": 0.2}, {"order": "spins opposed in all of the Cr–Cr pairs at 4.99 Å and half at 6.37 Å", "energy_meV_per_magnetic_atom": 0.3}]}, "structure": {"cell": {"a": 4.987, "c": 10.617}, "sites": [["Ca", "4e", 0, 0, 0.3344], ["Cr", "2a", 0, 0, 0], ["F", "4f", 0.285, 0.285, 0], ["F", "8j", 0.3125, 0.3125, 0.3369]], "relaxed_in": "r²SCAN+U (U = 1 eV on Cr)", "starting_structure": "a calculated one from the Alexandria database"}, "ground_state": {"method": "r²SCAN+U", "program": "dft", "energy_above_hull_meV_per_atom": 98}, "notes_on_the_results": {"notes": ["By their coarse meshes of k-points, the list's energies can be several meV off.", "The lowest orders that were compared lie within 1 meV per magnetic atom of each other, so in this method the crystal would order only below about 10 K, if at all, unless other pairs of spins couple more strongly.", "The magnetic order is undecided, since the lowest states are too close to rank with confidence. One of them has opposed spins and no net moment, and the values are for another.", "This is the lowest state found from five collinear starts. The list's distances and energies, per Cr, are from rougher runs with fewer k-points, on the structure relaxed from parallel spins. With the full k-points, and relaxed only where that promised a gain, the best other state of short period (spins opposed in none of the pairs at 4.99 Å and all at 6.37 Å) lies 0.2 meV per Cr higher. An order that turns over less often, as with two layers up and two down, or unevenly, as with one spin in four, lies closer to parallel spins, at +0.1 meV per Cr with the full k-points, but isn't counted as the best other state. At least one more order whose period is longer than the shortest in its direction lies closer too, and isn't counted either. The gap depends on the order: in r²SCAN+U and on the same k-points, another state, with opposed spins and no net moment, has a gap that is 0.06 eV wider. In the rougher runs, an opposed order at +0.2 meV per Cr has a gap in r²SCAN+U that is 0.12 eV wider than parallel spins'.", "The electrons with a U may settle in several states, and this is the lowest that a search found in this cell."]}}